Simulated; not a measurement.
{"material": "amorphous SiO₂/largely crystalline HfO₂ with an oxide layer of 50% Tl and 50% Y", "family": "dipole layers between amorphous silica and largely crystalline hafnia", "design": {"dopant": "Y", "codopant": "Tl", "share": 50}, "added_cations_1e14_per_cm2": {"Tl": 3.63, "Y": 3.63}, "method": "Learned potentials made this structure. NEP89 quenched the two films, and PET-MAD relaxed them, and then, with every mass set to 25 u, melted the middle of the stack at 5000 K, held it at 3200 K for 4.5 ps, cooled it to 1400 K in 9 ps and then to 100 K, and relaxed it. r²SCAN at 500 eV (PAW, Γ point, dipole correction) then relaxed it for up to 12 steps, towards 0.12 eV/Å. Atoms tagged 0 stayed where the potentials put them, and those tagged 2 moved as one body. The undoped stacks' and crystalline oxides' values were calculated beforehand in the DFT code, with the same PAW files. A threshold shift is the vacuum step of a blank, which is the same stack with a layer of HfO₂, less this stack's.", "check_against_measurements": "This method missed its check: for six elements, differences between mean shifts were 0.32 V off, where 0.25 was allowed and predicting no change gives 0.44. That supports a large change's direction, and not its size. The other quantities are unchecked. No measured shift was compared for Tl. Measured with Y alone, in other stacks: −0.14 V for 0.1 nm of its oxide, and −0.22 V for 0.7 nm (Zheng et al., IEEE Transactions on Electron Devices, 2022).", "limits": "There is no silicon channel, gate metal or fixed charge, and the layer was put at the interface by hand. The potentials have no explicit long-range electrostatics. PET-MAD's energies favour large dipoles more than r²SCAN's do, so it probably exaggerates differences between layers. The slab's free faces can set its gap. The melt's height is fixed by an assumed volume for each oxide, which the added thickness mostly repeats.", "note": "This is one small glass. Its step scatters from glass to glass by 0.6 to 1.2 V, depending on the layer, so only the mean of many is a prediction. A state's shares are as the DFT code divides it among the atoms, and another division would give other shares.", "zero_of_the_shifts": "The blank only adds HfO₂ to HfO₂, which should shift nothing, yet its vacuum step lies 0.26 ± 0.05 V from that of the stack with no layer, for an unknown cause. So the zero of these shifts is unsure by about that much, and those from the blank were mostly more negative than the measured ones.", "threshold_shift_of_all_cells_V": {"mean": -0.823, "standard_error": 0.08, "cells": 124, "mean_from_the_stack_with_no_layer": -0.56}, "r2SCAN": {"vacuum_step_hafnia_less_silica_eV": -1.381, "slab_gap_eV": 3.793, "highest_filled_state_shares": {"O": 0.54, "Si": 0.01, "Hf": 0.03, "Y": 0.01, "Tl": 0.41}, "lowest_empty_state_shares": {"O": 0.38, "Si": 0.0, "Hf": 0.18, "Y": 0.0, "Tl": 0.43}, "threshold_shift_V": 0.614, "largest_force_left_eV_per_angstrom": 0.097, "dopants": {"Tl": {"effective_coordination_number": 3.8, "oxygen_bond_angstrom": 2.665, "share_of_its_oxygens_on_Si": 0.44, "share_of_its_oxygens_on_Hf": 0.78}, "Y": {"effective_coordination_number": 5.02, "oxygen_bond_angstrom": 2.25, "share_of_its_oxygens_on_Si": 0.59, "share_of_its_oxygens_on_Hf": 0.59}}, "Si_O_Si_bridges": 41, "oxygens_on_one_Si": 14, "O_O_bonds": 0}, "structure_from_the_learned_potentials": {"cell_angstrom": [10.5, 10.5, 29.0], "elements": "O Si Si O O Si Si O O Si O O O O O O Si Si O O O O O Si O O O O O Si O O Si Si Si O O O O O Si O Si O O Si O Si O O O O O O Si Si Si O Si O Si O O O O O Si Si Si O O O O O Hf O O O O O Hf O Hf O Hf O O O O Hf O O O O O Hf O Hf Hf O Hf O O Hf Hf O O O O Hf O O Hf O O Hf Hf O Hf Hf O Hf Hf O O O Hf O O O O Hf O Hf O O Hf Hf O O O O O O Y O O Tl O O Tl Y O Tl O O O Tl Y Y", "tags": "1000100101101101111100110000111110100111001011001001100111001011001001112222122121212212112222211222212112121122122112121111112121122112221111111111111111111111", "positions_angstrom": [[1.806, 2.986, 10.881], [0.858, 0.258, 6.46], [0.683, 7.931, 6.112], [0.767, 7.976, 7.742], [9.203, 3.621, 10.161], [5.648, 7.048, 6.367], [1.409, 3.101, 6.525], [4.468, 9.111, 11.239], [6.904, 7.275, 5.314], [2.89, 2.187, 11.829], [0.139, 0.294, 11.685], [8.52, 2.298, 7.988], [3.628, 5.423, 12.693], [9.193, 2.263, 12.992], [2.857, 6.079, 7.832], [0.345, 0.131, 14.34], [3.01, 9.81, 11.117], [4.498, 9.965, 15.666], [0.065, 8.226, 11.84], [2.142, 9.149, 9.909], [10.346, 3.455, 6.267], [1.143, 9.414, 5.578], [1.96, 1.678, 13.11], [9.738, 9.498, 11.227], [4.306, 6.373, 5.711], [8.108, 4.556, 6.766], [7.948, 8.412, 7.399], [8.141, 2.042, 5.514], [8.291, 9.63, 11.847], [7.97, 2.837, 9.459], [10.042, 5.831, 11.288], [1.975, 6.701, 10.524], [5.41, 8.114, 10.349], [8.178, 8.204, 5.778], [7.706, 2.421, 12.297], [1.36, 10.481, 7.983], [1.685, 6.778, 5.584], [3.234, 0.889, 10.889], [6.918, 1.535, 13.479], [2.273, 9.632, 12.571], [8.206, 0.493, 6.068], [6.148, 6.028, 7.515], [9.719, 5.114, 9.87], [6.993, 0.261, 7.163], [7.278, 3.97, 12.348], [1.157, 0.273, 12.935], [1.627, 2.932, 8.112], [8.802, 3.104, 6.591], [9.98, 9.351, 9.608], [5.395, 8.51, 7.096], [6.852, 3.969, 9.017], [0.67, 4.892, 9.207], [4.448, 7.034, 9.621], [9.749, 0.4, 6.582], [2.838, 5.842, 6.238], [1.848, 3.775, 9.473], [0.807, 6.822, 11.659], [6.272, 9.132, 9.389], [6.639, 9.308, 7.831], [1.596, 1.596, 5.892], [2.62, 5.761, 13.864], [2.412, 4.269, 5.952], [6.315, 7.08, 14.162], [7.505, 1.892, 10.707], [9.667, 7.594, 5.589], [8.064, 9.692, 5.073], [3.104, 6.166, 9.435], [0.899, 9.18, 8.833], [7.376, 5.182, 8.083], [8.594, 5.885, 8.964], [4.207, 2.77, 12.516], [3.264, 4.57, 9.685], [4.608, 6.59, 22.115], [4.278, 8.339, 23.926], [3.129, 10.089, 23.5], [7.086, 4.84, 23.88], [5.22, 0.864, 16.242], [9.531, 8.342, 23.924], [7.129, 10.093, 21.921], [0.457, 1.354, 20.205], [0.465, 1.34, 22.394], [0.902, 4.858, 20.258], [5.722, 4.839, 22.402], [4.03, 5.118, 16.836], [3.132, 3.089, 23.498], [1.834, 4.845, 23.876], [5.763, 1.463, 20.235], [7.135, 6.584, 21.919], [3.355, 6.849, 14.862], [6.882, 10.28, 19.774], [4.605, 3.09, 22.107], [4.604, 10.092, 22.116], [9.856, 6.593, 22.111], [1.833, 1.34, 23.866], [9.53, 4.845, 23.927], [4.766, 8.222, 18.549], [3.844, 6.484, 19.504], [8.385, 6.59, 23.504], [5.72, 1.342, 22.405], [9.528, 1.335, 23.922], [8.383, 3.091, 23.509], [5.826, 3.11, 18.19], [1.88, 3.094, 21.914], [1.65, 2.999, 19.737], [2.23, 4.324, 16.867], [7.135, 3.09, 21.922], [8.286, 1.254, 20.145], [9.856, 3.094, 22.118], [2.888, 1.179, 19.275], [8.863, 0.84, 14.491], [9.85, 10.09, 22.105], [7.089, 8.339, 23.872], [9.454, 1.329, 18.439], [1.88, 10.087, 21.913], [1.884, 6.589, 21.914], [7.175, 2.974, 19.814], [4.932, 4.988, 18.67], [4.274, 1.344, 23.926], [5.175, 6.413, 15.661], [3.132, 6.589, 23.502], [4.888, 10.005, 14.12], [4.467, 1.623, 18.039], [1.827, 6.66, 19.658], [2.907, 10.135, 15.999], [9.464, 1.46, 16.261], [2.808, 8.65, 18.835], [0.471, 4.844, 22.399], [5.544, 4.585, 14.739], [1.836, 8.342, 23.871], [5.883, 6.582, 17.72], [0.669, 8.28, 20.24], [8.383, 10.089, 23.502], [7.086, 1.344, 23.881], [1.63, 10.08, 19.639], [6.044, 8.4, 20.151], [4.276, 4.835, 23.921], [0.469, 8.343, 22.396], [5.718, 8.341, 22.402], [1.488, 5.97, 17.826], [7.967, 9.658, 14.754], [6.179, 4.763, 20.254], [8.679, 3.184, 18.587], [8.169, 10.198, 18.24], [5.215, 10.22, 18.532], [6.582, 9.041, 13.128], [1.97, 4.636, 14.898], [0.922, 2.88, 17.828], [8.444, 8.317, 16.659], [3.216, 2.442, 16.478], [0.583, 10.484, 17.989], [8.26, 6.539, 19.739], [5.758, 5.473, 12.624], [1.283, 6.414, 13.15], [9.447, 4.683, 13.818], [4.942, 8.547, 16.439], [6.309, 7.363, 11.436], [3.289, 3.765, 18.907], [1.392, 8.054, 15.939], [1.36, 1.114, 16.251], [5.037, 2.441, 14.486]]}, "structure_after_r2SCAN": {"cell_angstrom": [10.5, 10.5, 29.0], "elements": "O Si Si O O Si Si O O Si O O O O O O Si Si O O O O O Si O O O O O Si O O Si Si Si O O O O O Si O Si O O Si O Si O O O O O O Si Si Si O Si O Si O O O O O Si Si Si O O O O O Hf O O O O O Hf O Hf O Hf O O O O Hf O O O O O Hf O Hf Hf O Hf O O Hf Hf O O O O Hf O O Hf O O Hf Hf O Hf Hf O Hf Hf O O O Hf O O O O Hf O Hf O O Hf Hf O O O O O O Y O O Tl O O Tl Y O Tl O O O Tl Y Y", "tags": "1000100101101101111100110000111110100111001011001001100111001011001001112222122121212212112222211222212112121122122112121111112121122112221111111111111111111111", "positions_angstrom": [[1.742, 2.948, 10.87], [0.858, 0.258, 6.46], [0.683, 7.931, 6.112], [0.767, 7.976, 7.742], [9.188, 3.592, 10.154], [5.648, 7.048, 6.367], [1.409, 3.101, 6.525], [4.471, 9.069, 11.201], [6.904, 7.275, 5.314], [2.845, 2.163, 11.801], [0.184, 0.297, 11.545], [8.52, 2.298, 7.988], [3.605, 5.503, 12.459], [9.177, 2.206, 12.867], [2.857, 6.079, 7.832], [0.265, 0.012, 14.19], [3.018, 9.775, 11.095], [4.478, 9.929, 15.46], [-0.024, 8.236, 11.787], [2.148, 9.133, 9.886], [10.346, 3.455, 6.267], [1.143, 9.414, 5.578], [1.944, 1.606, 13.094], [9.711, 9.532, 11.154], [4.306, 6.373, 5.711], [8.108, 4.556, 6.766], [7.948, 8.412, 7.399], [8.141, 2.042, 5.514], [8.296, 9.75, 11.823], [7.954, 2.824, 9.44], [9.998, 5.814, 11.272], [1.89, 6.723, 10.453], [5.396, 8.083, 10.284], [8.178, 8.204, 5.778], [7.687, 2.39, 12.209], [1.36, 10.481, 7.983], [1.685, 6.778, 5.584], [3.228, 0.859, 10.888], [6.88, 1.532, 13.387], [2.252, 9.564, 12.524], [8.206, 0.493, 6.068], [6.148, 6.028, 7.515], [9.687, 5.087, 9.863], [6.993, 0.261, 7.163], [7.285, 3.941, 12.236], [1.134, 0.209, 12.838], [1.627, 2.932, 8.112], [8.802, 3.104, 6.591], [9.949, 9.343, 9.547], [5.395, 8.51, 7.096], [6.852, 3.969, 9.017], [0.628, 4.874, 9.181], [4.414, 7.004, 9.605], [9.749, 0.4, 6.582], [2.838, 5.842, 6.238], [1.801, 3.763, 9.477], [0.736, 6.844, 11.597], [6.25, 9.148, 9.376], [6.639, 9.308, 7.831], [1.596, 1.596, 5.892], [2.616, 5.763, 13.663], [2.412, 4.269, 5.952], [6.312, 7.025, 13.963], [7.458, 1.847, 10.636], [9.667, 7.594, 5.589], [8.064, 9.692, 5.073], [3.056, 6.156, 9.432], [0.899, 9.18, 8.833], [7.376, 5.182, 8.083], [8.576, 5.882, 8.969], [4.147, 2.813, 12.439], [3.207, 4.563, 9.695], [4.607, 6.542, 21.793], [4.277, 8.291, 23.604], [3.128, 10.042, 23.178], [7.086, 4.792, 23.558], [5.223, 0.802, 16.05], [9.53, 8.294, 23.601], [7.128, 10.045, 21.598], [0.429, 1.308, 19.894], [0.464, 1.292, 22.072], [0.893, 4.807, 19.943], [5.721, 4.791, 22.079], [4.022, 5.051, 16.573], [3.131, 3.041, 23.176], [1.833, 4.797, 23.554], [5.736, 1.434, 19.898], [7.134, 6.536, 21.596], [3.328, 6.823, 14.693], [6.863, 10.223, 19.462], [4.604, 3.042, 21.785], [4.603, 10.044, 21.793], [9.855, 6.545, 21.788], [1.832, 1.292, 23.544], [9.529, 4.797, 23.604], [4.744, 8.155, 18.289], [3.812, 6.403, 19.208], [8.384, 6.542, 23.181], [5.719, 1.294, 22.083], [9.527, 1.288, 23.6], [8.382, 3.043, 23.186], [5.835, 3.069, 17.869], [1.879, 3.046, 21.592], [1.631, 2.948, 19.43], [2.225, 4.275, 16.581], [7.134, 3.042, 21.6], [8.25, 1.21, 19.836], [9.855, 3.046, 21.796], [2.847, 1.114, 18.992], [8.787, 0.758, 14.313], [9.849, 10.042, 21.783], [7.088, 8.292, 23.55], [9.433, 1.274, 18.147], [1.879, 10.039, 21.591], [1.883, 6.541, 21.591], [7.171, 2.938, 19.493], [4.917, 4.922, 18.386], [4.273, 1.296, 23.604], [5.162, 6.388, 15.447], [3.131, 6.541, 23.179], [4.844, 9.964, 13.915], [4.46, 1.572, 17.828], [1.807, 6.623, 19.353], [2.897, 10.104, 15.814], [9.419, 1.445, 16.022], [2.788, 8.585, 18.582], [0.47, 4.796, 22.077], [5.52, 4.57, 14.52], [1.836, 8.294, 23.548], [5.886, 6.517, 17.464], [0.622, 8.232, 19.923], [8.382, 10.041, 23.18], [7.085, 1.296, 23.559], [1.591, 10.019, 19.325], [6.054, 8.331, 19.852], [4.275, 4.788, 23.599], [0.468, 8.295, 22.073], [5.717, 8.293, 22.08], [1.484, 5.919, 17.524], [7.873, 9.593, 14.64], [6.185, 4.721, 19.948], [8.69, 3.151, 18.297], [8.141, 10.132, 17.936], [5.16, 10.148, 18.298], [6.543, 8.991, 12.987], [2.001, 4.557, 14.616], [0.922, 2.841, 17.517], [8.414, 8.194, 16.412], [3.238, 2.402, 16.196], [0.554, 10.434, 17.68], [8.276, 6.469, 19.402], [5.744, 5.422, 12.429], [1.248, 6.457, 13.073], [9.344, 4.646, 13.794], [4.926, 8.504, 16.211], [6.357, 7.329, 11.303], [3.305, 3.66, 18.626], [1.323, 8.031, 15.705], [1.364, 1.096, 15.968], [4.983, 2.45, 14.391]]}, "run_times": ["melt and quench of 2 cells with the learned potential PET-MAD, 64 runs (160 atoms): 2,143 to 5,660 s each on 4 vCPUs (AMD EPYC, Intel Xeon).", "r²SCAN relaxation, 124 runs (160 atoms): 97 to 1,588 s each on 16 vCPUs (AMD EPYC, Intel Xeon).", "HSE06 single point, 4 runs (160 atoms): 531 to 1,010 s each on 16 vCPUs (AMD EPYC, Intel Xeon)."]}